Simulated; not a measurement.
{"formula": "ScAuSn", "space_group": "F-43m", "property": "band gap", "method": {"name": "HSE06, without phonons or spin–orbit coupling, but for the values that name the coupling", "program": "dft"}, "notes": ["HSE06's band edges were sought on its k-mesh, at points where the ground state's bands lie at or near their edges, and where its own levels pointed to a narrower gap. So a place that symmetry doesn't fix is usually taken from those bands, and is only rough.", "The change that spin–orbit coupling makes to the gap is from HSE06 made self-consistent with it.", "The gap with the coupling is the one to compare with measurement.", "In our tests on 16 gaps under 4 eV, HSE06 with the coupling was 0.2 eV narrower than measured on average, and it can be 1 eV narrower in an ionic crystal.", "Coordinates of k are in the reciprocal axes of the conventional cell."], "values": {"band_gap_eV": 0.31, "gap_type": "indirect", "valence_top_at": "Γ", "conduction_bottom_at": "X", "least_direct_gap_eV": 1.68, "least_direct_gap_at": "near k = (0.22, 0.1, 0)", "band_gap_with_spin_orbit_eV": 0.16, "least_direct_gap_with_spin_orbit_eV": 1.57}, "structure": {"cell": {"a": 6.464}, "sites": [["Sc", "4a", 0, 0, 0], ["Au", "4c", 0.25, 0.25, 0.25], ["Sn", "4b", 0.5, 0.5, 0.5]], "relaxed_in": "r²SCAN", "starting_structure": "a measured one from the Crystallography Open Database"}, "ground_state": {"method": "r²SCAN", "program": "dft", "energy_above_hull_meV_per_atom": 0, "band_gap_eV": 0.23, "band_gap_with_spin_orbit_eV": 0.09, "magnetic_order": "none"}, "notes_on_the_results": {"on_the_method": {"known_error": "In our tests on 27 semiconductors to which it gave under 1 eV, HSE06 missed the measured gap by 0.2 eV on average."}}, "run_times": {"this_property": ["HSE06 single point with band energies, 2 runs (3 atoms, bands at 1 k-point): 7 s (4×4×4 k-mesh) and 13 s (6×6×6 k-mesh) on 16 vCPUs (AMD EPYC).", "HSE06+SOC single point with band energies (3 atoms, 4×4×4 k-mesh, bands at 1 k-point): 15 s on 16 vCPUs (AMD EPYC).", "Together these used 9.3 vCPU-minutes."]}}